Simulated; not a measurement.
{"what": "Modifying a surface, as before an etch: added H, on bare Ag(100)", "coverage": "8 H atoms in the cell, which is 6.0 per nm², or 1/2 for each (1×1) cell of the unreconstructed face", "series": "The coverage changes, through 1, 4, 8, 12, 16, 24 and 32 in the cell.", "method": "Plane-wave PAW DFT in our DFT code, with a smooth cutoff centred on 570 eV, a Γ-centred 3×3 mesh, a dipole correction, and Gaussian smearing of 0.2 eV, extrapolated to zero. Slabs and gases were relaxed in r²SCAN+rVV10. RPBE and rev-vdW-DF2 are single points on the r²SCAN+rVV10 structures and lattice, and of those only rev-vdW-DF2 has dispersion. The cell keeps the untreated lattice, so a modified layer can be strained. Energies have no zero-point, thermal or spin–orbit terms, and none is a barrier. Each slab's energy had a search for lower electronic states, spin-polarised ones included. Each gas is the lowest of a few shapes, in each functional's own lowest spin, which needn't be the measured ground state.", "starting_surface": "Ag₈₀, over 132.9 Å². The slab was cut from the bulk crystal, with 5 atomic layers. The lowest 2 are held at the bulk's places.", "search": "Basin hopping with short anneals, on the learned potentials PET-MAD-XS and PET-MAD-S (1.6), which have no spin, tried 19,053 structures, with the added atoms on the surface, in its bonds and beneath it. The lowest structures on like materials, at a lower coverage (repeated at other sites) and with other added elements were also tried here, first on a learned potential. The surface's own atoms could move, but none was added or lost. A structure didn't count if a molecule had come off (but for a hydride that hydrogen bonds hold), if two like added atoms had bonded, if one lay among the held atoms, or if it stood over 6 Å above the starting top. DFT calculated 17 of them and relaxed 8, with PET-MAD-S choosing the optimiser's steps. DFT ranked them without spin, apart from the few that had a search for lower states. The lowest in this cell needn't be the real surface's form, nor one that it can reach.", "known_errors": "This kind's check against measurements passed for structures, and missed for energies and levels. In r²SCAN+rVV10, 25 bond lengths of adatoms on metals, Si and Ge were off by a mean 1.3% (0.03 Å), and the commonest site was right in all 30 layers, though for I on Ni(100) the lowest structure was a rebuilt one, and not the measured overlayer. It overbound H, O, Cl and I on metals by a mean 12% of the bond to the free atom (0.41 eV in 14 cases, against a mark of 8%), and by 28% in the four with a halogen. On those 14, rev-vdW-DF2 erred by 12% and RPBE by 5%. They take the lowest calculated coverage, which can be below the measured one. In r²SCAN+rVV10, eight changes of a work function, ionisation energy or electron affinity were off by a mean 38% (0.51 eV, against a mark of 25%), and 11 of 12 measured signs were right. The largest error was 87% (2.6 eV), for O on diamond, where the search found a rebuilt layer that the real surface needn't have. Against nine measured enthalpies of reactions among main-group gases, the bare electronic energies were off by a mean 2% (0.16 eV) in r²SCAN+rVV10, 8% in RPBE, 5% in rev-vdW-DF2 and 2% in HSE06. Against four of tungsten's fluorides, which also lack spin–orbit coupling, r²SCAN+rVV10 overbound by a mean 7% (0.9 eV). Removal energies haven't been checked against measurements, and aren't etch rates. They can jump by several eV between coverages, with how well the hole heals. Of about 1,600 whose remaining atoms another calculation also reached, a fifth were over 10% lower with the rest in its lowest known form. RPBE's removal energies can be far below the others'. In one test each on Si, TiN and HfO₂, relaxing the slabs in RPBE at its own volume raised them by 1, 5 and 19% (up to 0.65 eV), which closed under a fifth of that difference. A second search, twice as hard and from another seed, ended over 0.05 eV a cell above or below the first in 3 of 78 plain overlayers, and in 33 of 76 rebuilt layers. Those 33 differed by a median 3% of the mean reaction energy (0.04 eV), and four by over 10%. On the same structures and one k-point, VASP differed from our DFT code by a mean 0.7% in both 173 reaction energies (0.01 eV) and 100 removal energies (0.03 eV). Lower structures can still have been missed. A rebuilt layer's shift of levels depends on the structure that its search ended in, which all the methods share. In 76 such layers a second search moved it by a mean 22% (0.24 eV) in r²SCAN+rVV10, and by up to 2 eV, with a change of sign. It moved 78 plain overlayers' shifts by a mean 4%, and seven of those by 0.05 to 0.5 eV.", "lowest_structure_in_r²SCAN+rVV10": "Back bonds broken in the cell: 8. Added atoms that lie beneath a neighbour: 0. Atoms other than H, N, O, S and halogens that lie over 1.2 Å from the starting places that they best match: 4 Ag (up to 1.5 Å). New bonds among the surface's own atoms: 8 Ag–Ag.", "reaction_energies_eV (negative is downhill)": [{"reaction": "1/2 H₂(g) → H(surface)", "mean_from_the_starting_surface": {"r²SCAN+rVV10": 0.17, "RPBE": 0.37, "rev-vdW-DF2": 0.25}, "methods_on_its_sign": "they agree", "mean_from_4_to_8_in_the_cell": {"r²SCAN+rVV10": 0.15, "RPBE": 0.3, "rev-vdW-DF2": 0.22}}, {"reaction": "H(g) → H(surface)", "mean_from_the_starting_surface": {"r²SCAN+rVV10": -2.17, "RPBE": -1.92, "rev-vdW-DF2": -2.18}, "methods_on_its_sign": "they agree"}], "taking_off_an_atom": {"about": "The energy to take one atom of the surface into the gas, alone or with ligands from within 5 Å. PET-MAD-S ranked up to 12 unlike atoms that have enough within that reach, mostly with only their own and the nearest others, and DFT relaxed what the easiest of those left behind. That had no further search, so each value is an upper bound on its reaction's energy in this cell. A lone atom was taken from a modified site. Bonds and moves are net changes, since a like atom can drop into the hole. Only these products were tried.", "from_this_surface": [{"leaves_as": "Ag(g)", "its_unpaired_electrons_in_r²SCAN+rVV10": 1, "energy_eV": {"r²SCAN+rVV10": 3.37, "RPBE": 1.98, "rev-vdW-DF2": 2.91}, "methods_on_the_sign": "they agree", "bonds_cut": {"Ag–Ag": 8, "Ag–H": 2}, "atoms_tried": 2, "largest_move_of_the_rest_Å": 0.94}, {"leaves_as": "AgH(g)", "its_unpaired_electrons_in_r²SCAN+rVV10": 0, "energy_eV": {"r²SCAN+rVV10": 3.13, "RPBE": 1.63, "rev-vdW-DF2": 2.59}, "methods_on_the_sign": "they agree", "bonds_cut": {"Ag–Ag": 8, "Ag–H": 3}, "its_ligands": "It had 1 of its 1 ligand already.", "atoms_tried": 3, "largest_move_of_the_rest_Å": 0.96}], "from_the_starting_surface": [{"leaves_as": "Ag(g)", "its_unpaired_electrons_in_r²SCAN+rVV10": 1, "energy_eV": {"r²SCAN+rVV10": 3.69, "RPBE": 2.36, "rev-vdW-DF2": 3.23}, "methods_on_the_sign": "they agree", "bonds_cut": {"Ag–Ag": 8}, "atoms_tried": 1, "largest_move_of_the_rest_Å": 0.04}]}, "the_modified_layer": {"about": "All in r²SCAN+rVV10, as means over each group. For the surface's own atoms, two numbers are the values before and after the modification. Bonds are judged by distance. A back bond joins two of the starting surface's atoms, other than H and terminal groups, and counts as broken once it's 25% longer or another atom has gone into it. ICOHP (more negative for a stronger covalent bond, and not a bond energy) and the bond order ICOBI come from our DFT code's own, still provisional projection, and compare only between bonds of the same elements. Bader's charges are left out where their basins are in doubt. Löwdin's depend on the projection, and show only trends.", "added_atoms": [{"atoms": "8 H, bonded to 3 Ag", "height_over_those_Å": 0.76, "Bader_charge_e": -0.24, "Löwdin_charge_e": -0.37, "H–Ag": {"length_Å": 1.897, "ICOHP_eV": -1.27, "ICOBI": 0.18}}], "lowest_and_highest_added_atom_over_the_starting_top_Å": [0.93, 0.94], "mean_distance_to_the_nearest_like_added_atom_Å": {"H": 2.88}, "the_surface's_atoms": [{"atoms": "12 Ag, bonded to 2 H of the added atoms", "rise_Å": 0.17, "Bader_charge_e": [-0.02, 0.17], "change_of_Löwdin_charge_e": 0.3, "back_bonds_an_atom": {"before": 8.0, "kept": 7.3, "broken": 0.7, "new": {"Ag": 1.3}}, "kept_back_bonds": {"to": "Ag", "length_Å": [2.871, 2.942], "ICOHP_eV": [-0.66, -0.53], "ICOBI": [0.107, 0.081]}}], "broken_back_bonds_in_the_cell": 8}, "levels_eV": {"work_function_before_and_after": {"r²SCAN+rVV10": [4.28, 4.43], "RPBE": [4.05, 4.21], "rev-vdW-DF2": [4.53, 4.66]}, "its_change": {"r²SCAN+rVV10": 0.16, "RPBE": 0.17, "rev-vdW-DF2": 0.13}}, "other_structures": {"others_that_r²SCAN+rVV10_relaxed_to_within_0.01_to_0.2_eV_a_cell": 1, "some_with_other_sites_or_bonds (which needn't be the next lowest)": [{"r²SCAN+rVV10_energy_above_this_one_eV_a_cell": 0.24, "added_atoms": "4 H bonded to 4 Ag; 2 H bonded to 2 Ag; 2 H bonded to 3 Ag. Broken bonds of the surface's own: 0."}, {"r²SCAN+rVV10_energy_above_this_one_eV_a_cell": 0.37, "added_atoms": "8 H bonded to 2 Ag. Broken bonds of the surface's own: 0."}]}, "structure": {"about": "Relaxed in r²SCAN+rVV10, in Cartesian Å, and without its 44 deepest atoms.", "cell": [[11.53, 0.0, 0.0], [0.0, 11.53, 0.0], [0.0, 0.0, 28.0]], "added": ["H 8.29 8.65 11.06", "H 8.29 5.77 11.06", "H 0.35 2.88 11.06", "H 0.35 11.53 11.06", "H 0.35 5.76 11.06", "H 8.29 0.00 11.06", "H 8.29 2.88 11.06", "H 0.35 8.65 11.06"], "others": ["Ag 10.09 11.52 10.53", "Ag 10.09 5.76 10.53", "Ag 10.09 8.64 10.53", "Ag 10.09 2.87 10.53", "Ag 1.25 4.32 10.19", "Ag 7.40 10.09 10.18", "Ag 7.40 1.44 10.18", "Ag 1.25 10.09 10.18", "Ag 7.40 4.32 10.18", "Ag 7.40 7.21 10.18", "Ag 1.25 1.44 10.18", "Ag 1.25 7.20 10.18", "Ag 4.32 4.32 10.11", "Ag 4.32 10.09 10.11", "Ag 4.32 1.44 10.11", "Ag 4.32 7.21 10.11", "Ag 2.83 5.76 8.20", "Ag 5.82 0.00 8.20", "Ag 5.82 2.88 8.20", "Ag 2.83 8.65 8.20", "Ag 2.83 11.53 8.20", "Ag 2.83 2.88 8.20", "Ag 5.82 5.77 8.20", "Ag 5.82 8.65 8.20", "Ag 8.68 0.00 8.03", "Ag 11.50 8.65 8.03", "Ag 8.68 2.88 8.03", "Ag 8.68 5.77 8.03", "Ag 8.68 8.65 8.03", "Ag 11.50 5.76 8.03", "Ag 11.50 11.53 8.03", "Ag 11.50 2.88 8.03", "Ag 4.32 1.44 6.14", "Ag 4.32 7.21 6.14", "Ag 4.32 10.09 6.14", "Ag 4.32 4.32 6.14"]}, "second_search": {"method": "A random sample of series was searched again, twice as hard and from another seed, with the same DFT. The rest of this record is the first search's.", "lowest_structure_in_r²SCAN+rVV10": "Back bonds broken in the cell: 8. Added atoms that lie beneath a neighbour: 0. Atoms other than H, N, O, S and halogens that lie over 1.2 Å from the starting places that they best match: 4 Ag (up to 1.5 Å). New bonds among the surface's own atoms: 8 Ag–Ag.", "mean_energy_of 1/2 H₂(g) → H(surface), eV": {"r²SCAN+rVV10": 0.19, "RPBE": 0.37, "rev-vdW-DF2": 0.27}, "change_of_the_work_function_eV": {"r²SCAN+rVV10": 0.3, "RPBE": 0.3, "rev-vdW-DF2": 0.26}}, "run_times": ["r²SCAN+rVV10 relaxation of the starting surface in our DFT code, with other functionals' single points (80 atoms): 1,541 s on 16 vCPUs (AMD EPYC).", "r²SCAN+rVV10 relaxations of a gas in our DFT code, with other functionals' single points, 4 runs (1 to 2 atoms): 29 to 164 s each on 8 vCPUs (AMD EPYC).", "relaxations with the treatment undone, on the learned potential PET-MAD-S (1.6): 21 s on 32 vCPUs (AMD EPYC 9755).", "r²SCAN+rVV10 relaxations of the surfaces that products leave behind, in our DFT code, with other functionals' single points, 2 runs (79 to 87 atoms): 731 to 4,400 s each on 32 vCPUs (AMD EPYC, AMD EPYC 9755).", "basin hopping on the learned potentials PET-MAD-XS and PET-MAD-S (1.6), 4 runs (88 atoms): 1,240 to 3,122 s each on 16 vCPUs (AMD EPYC, Intel Xeon).", "r²SCAN+rVV10 relaxations of a coverage's candidates in our DFT code, with other functionals' single points, 3 runs (88 atoms): 2,458 to 5,966 s each on 32 vCPUs (AMD EPYC 9755, Intel Xeon 6975P-C).", "relaxations with a learned potential, and not DFT, 2 runs (88 atoms): 1 to 2 s each on one shared H100."]}